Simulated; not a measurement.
{"formula": "CoRh9Pt2", "space_group": "P4/mmm", "property": "plasma frequency and Fermi velocity", "method": {"name": "r²SCAN", "program": "The DFT code and BoltzTraP2 26.3.1", "known_error": "In our tests on 28 metals, its plasma frequencies missed the measured ones by 13% in the median and were mostly too high, most of all in the magnets Fe and FeSn, at 1.7 and 2.6 times the measured."}, "notes": ["BoltzTraP2 interpolated the bands from 5325 irreducible k-points. The sums over the Fermi surface are at 300 K, without spin–orbit coupling. The plasma frequency is Drude's, unscreened. All electrons are taken to have one mean free path λ, which isn't calculated. Correlations that make electrons heavier are left out.", "These are the figures of the magnetic order that is given, and can change much with that order.", "The remaining notes are on the crystal's structure and ground state.", "r²SCAN puts the magnetic metals Cr, Fe and Co too low in energy beside many of their compounds, so one that has been made can seem unstable, most of all where that element is among its competing phases.", "r²SCAN can give a metal moments that are too large, or that the real one lacks, and can choose the wrong order."], "caution": "The crystal's structure or ground state is in some doubt; see the notes after the results.", "structure": {"cell": {"a": 3.817, "c": 11.391}, "sites": [["Co", "1a", 0, 0, 0], ["Rh", "1c", 0.5, 0.5, 0], ["Rh", "2e", 0, 0.5, 0.5], ["Rh", "2h", 0.5, 0.5, 0.3311], ["Rh", "4i", 0, 0.5, 0.16], ["Pt", "2g", 0, 0, 0.3317]], "relaxed_in": "r²SCAN", "starting_structure": "a calculated one from the Alexandria database"}, "values": {"plasma_frequency_eV": 6.12, "rms_fermi_velocity_1e5_m_per_s": 4.07, "resistivity_times_mean_free_path_1e-16_ohm_m2": 5.83, "lowest_plasma_frequency_eV": 5.66, "highest_plasma_frequency_eV": 6.34, "resistivity_times_mean_free_path_along_best_axis_1e-16_ohm_m2": 5.45, "resistivity_times_mean_free_path_along_worst_axis_1e-16_ohm_m2": 6.78, "spin_polarisation_of_current_percent": -10}, "ground_state": {"method": "r²SCAN", "program": "dft", "energy_above_hull_meV_per_atom": 32, "magnetic_order": "ferromagnetic", "kind_of_order_is_decided_in_this_method": false}, "notes_on_the_results": {"notes": ["The plasma frequency is 6.34 eV in the ab plane and 5.66 along c, with a root mean square of 6.12.", "The resistivity times λ is 5.45 × 10⁻¹⁶ Ω m² in the ab plane and 6.78 along c, with a harmonic mean of 5.83.", "The mean plasma frequency is 4.10 eV for the majority spin and 4.55 eV for the minority spin, which add in squares. In these sums the two spins have 0.57 and 0.63 states per eV and atom, with root-mean-square velocities of 3.94 and 4.18 × 10⁵ m/s. With one relaxation time, the current's spin polarisation is 10%, in favour of the minority spin.", "The remaining notes are on the crystal's structure and ground state.", "The magnetic order is undecided, since the lowest states are too close to rank with confidence."]}, "run_times": {"this_property": ["r²SCAN single point with band energies, 33 runs (12 atoms, 648 k-points, spin-polarised): from 17 s (bands at 126 k-points) to 1.7 min (bands at 320 k-points) on 16 vCPUs, summing to 23 min.", "BoltzTraP2, band interpolation and Boltzmann transport, 5 runs (12 atoms, 35 bands): from 8 s (56 irreducible k-points) to 58 s (1,944 irreducible k-points) on 4 vCPUs (AMD EPYC), summing to 1.9 min.", "BoltzTraP2, band interpolation and Boltzmann transport (12 atoms, 35 bands, 5,325 irreducible k-points): 2.6 min on 32 vCPUs (Intel Xeon).", "Together these used 7.7 vCPU-hours."]}}